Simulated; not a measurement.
{"step": "SiCl4* → SiCl3* + Cl*", "face": "TiSi(210)", "about": "Part of a network of reactions for the thermal atomic layer deposition of TiSi on itself. The slab was cut from the crystal at rev-vdW-DF2's lattice (a = 6.520, b = 3.632, c = 4.994 Å), and is 8.2 Å thick, with its lowest 56% of atoms held and Si outermost. In rev-vdW-DF2 it had the lowest surface energy of 38 endings of 9 low-index faces that aren't polar, each in its smallest cell, at chemical potentials midway between those of the film's equilibria with its two neighbouring solids. In rev-vdW-DF2's tests of this slab with Cl, CO and an adatom, a finer k-mesh than the energies' moved an energy of adsorption by up to 0.005 eV (0.3%), a wider cell (where the site was the same) by 0.006 eV (0.4%), and more held layers by 0.03 eV (1.6%), where the percentages are of those energies' mean size.", "method": "Plane-wave PAW DFT in our DFT code. rev-vdW-DF2 made the structures and vibrations, from starts that learned potentials proposed, and r²SCAN+rVV10, optB88-vdW and RPBE are single points on those structures. optB88-vdW is close kin to rev-vdW-DF2, so their agreement shows little, and RPBE has no dispersion, so it binds large fragments too weakly. A star marks what is adsorbed. Each fragment is alone in its cell on a clean face, where a film that grows is crowded and rough. Energies are electronic, with no zero-point energy unless they say so. The slab is Ti32Si32, with its lowest 36 atoms held, in a cell of 0.97 nm² by 27.5 Å, with a dipole correction. Its k-mesh is 2×2 shifted for structures and 3×3 shifted for energies, which are extrapolated from a Gaussian smearing of 0.2 eV. Each energy had a search for lower electronic states. rev-vdW-DF2's also tested for a magnet, and the other methods have spin only where it found one. Wavenumbers are with the slab held still, so by the reduced mass the stretch of a bond to one of its atoms is too low, by up to about half where that atom is much the lighter. Reactants and products are each at their lowest found, and apart, from runs that aren't among those timed here. For a metal complex that any cycle doses, a whole silane, H2, O2, O3 and N2O, that is only among the forms in which it lands from the gas. Free molecules and solids were relaxed in rev-vdW-DF2 too, in cells and meshes of their own, and each method has one cutoff for them and the slab. Atoms count as bonded within 1.22 times the sum of their covalent radii plus 0.1 Å, and hollows of different stacking aren't told apart.", "search": "The learned potential PET-MAD began 18 scans and 40 guesses with the bonds half made, and refined the lowest, which it also tried at 24 other places. Another learned potential climbed from 32 copies of the lowest tops. DFT tried 4 of the lowest paths, and a lower one may exist. Moves between sites and conformers are taken to be faster than the step. One calculator jumped between all these structures, which is the likely cause of any warning on its trajectory's energy.", "known_errors": ["Against 15 barriers of small molecules on Ru, Rh, Ir and NiAl, derived from measurements (three are those of functionals that match molecular beams, one of them RPBE), the mean absolute error was 0.41 eV (46% of the mean size) in rev-vdW-DF2, 0.50 (55%) in r²SCAN+rVV10, 0.35 (39%) in optB88-vdW and 0.16 (18%) in RPBE. On average rev-vdW-DF2 put the 7 from the gas 0.56 eV (77%) too low, the 5 splittings on the surface 0.29 eV (31%) too low and the 3 recombinations 0.28 eV (22%) too high. In rev-vdW-DF2, 29 differences between them of over 0.2 eV (0.87 on average) were 58% off, and 86% had the right sign. So rev-vdW-DF2 missed our pass mark (0.2 eV and 25%, with differences under 50% off and 85% right in sign). RPBE met it. Trends between faces are barely tested. No measured case had a halogen, a precursor or a large ligand, or was on Mo or a silicide.", "A random 162 steps were searched again on PET-MAD alone, about three times as hard and from another seed. In rev-vdW-DF2 its top was over 0.1 eV lower (about 14% of a typical barrier) in 24, and that much higher in 11. Only 10 of the lower ones were converged saddles that lead to the products, and those were at most 0.5 eV lower.", "As a test of the program alone, VASP made r²SCAN+rVV10 single points on the same structures for 1099 steps of smaller fragments without spin. Its barriers differed from our DFT code's by a mean 0.004 eV (0.6% of their mean size), and by at most 0.03."], "outcome": "The top is a saddle that was converged on DFT's forces, with a negative curvature along its mode. DFT relaxations from its two sides gave the structures before and after it. Those could stop at 0.05 eV/Å, so either may be a shelf and no true minimum.", "top_above_the_reactants_eV": {"rev-vdW-DF2": 0.35, "r²SCAN+rVV10": 0.41, "optB88-vdW": 0.35, "RPBE": 0.51, "range": "0.16 eV, 40% of their mean size (0.06 eV without RPBE)"}, "top_above_the_free_molecule_eV": {"rev-vdW-DF2": -0.22, "r²SCAN+rVV10": -0.17, "optB88-vdW": -0.31, "RPBE": 0.74, "range": "1.05 eV, 292% of their mean size (0.14 eV without RPBE)", "signs": "differ, but only by RPBE's"}, "reaction_energy_eV": {"rev-vdW-DF2": -1.75, "r²SCAN+rVV10": -1.56, "optB88-vdW": -1.73, "RPBE": -1.22, "range": "0.53 eV, 34% of their mean size (0.19 eV without RPBE)", "signs": "agree"}, "rates": {"about": "By transition-state theory, at kT/h over the highest in free energy of the top and the two sides, with no tunnelling, diffusion or count of equivalent paths. Where two fragments meet, a constant is per site, and is to be multiplied by both coverages. The adsorbate's atoms vibrate harmonically on a rigid slab, with imaginary modes and those under 50 cm⁻¹ raised to that, which understates the entropy of what is loosely bound.", "°C": [200, 300, 400], "forward": {"rev-vdW-DF2_zero_point_change_to_the_top_eV": -0.02, "rev-vdW-DF2_prefactor_over_the_top_at_300_°C_per_s": "1.8e+12", "log10_rate_constant_per_s": {"rev-vdW-DF2": [8.7, 9.4, 9.8], "r²SCAN+rVV10": [8.0, 8.8, 9.3], "optB88-vdW": [8.7, 9.3, 9.8], "RPBE": [6.9, 7.9, 8.6], "range": [1.8, 1.5, 1.2], "range_without_RPBE": [0.7, 0.6, 0.5]}}, "backward": {"rev-vdW-DF2_zero_point_change_to_the_top_eV": 0.02, "rev-vdW-DF2_prefactor_over_the_top_at_300_°C_per_s": "2.9e+12", "log10_rate_constant_per_s": {"rev-vdW-DF2": [-10.0, -6.1, -3.4], "r²SCAN+rVV10": [-8.8, -5.1, -2.5], "optB88-vdW": [-9.9, -6.0, -3.3], "RPBE": [-6.2, -3.0, -0.7], "range": [3.8, 3.1, 2.7], "range_without_RPBE": [1.2, 1.0, 0.9]}}, "from_the_gas": {"about": "Of an ideal gas that is trapped at every collision, and then either leaves or takes this step, on 15 sites a nm².", "collisions_per_site_and_s_at_10_Pa": [6200.0, 5600.0, 5200.0], "log10_chance_per_collision": {"rev-vdW-DF2": [-1.7, -1.9, -2.0], "r²SCAN+rVV10": [-2.2, -2.3, -2.4], "optB88-vdW": [-0.8, -1.1, -1.4], "RPBE": [-11.9, -10.3, -9.2], "range": [11.1, 9.2, 7.8], "range_without_RPBE": [1.4, 1.2, 1.0]}}}, "in_rev-vdW-DF2": {"apart": {"SiCl4*": "Cl to 1 Ti", "Cl*": "Cl to 1 Ti", "SiCl3*": "Cl to 1 Ti (×2); Si to 1 Ti"}, "along_the_path": {"before": {"eV_against_the_top_on_the_structures_mesh": -0.33, "parting_Cl1–Si2_Å": 2.03, "bonded": "Cl to 1 Ti"}, "top": {"eV_against_the_top_on_the_structures_mesh": 0.0, "parting_Cl1–Si2_Å": 2.11, "bonded": "Cl to 1 Ti (×2)"}, "after": {"eV_against_the_top_on_the_structures_mesh": -1.33, "parting_Cl1–Si2_Å": 3.46, "bonded": "Cl to 1 Ti (×2); Si to 1 Si"}}, "at_the_top": {"bonds_to_the_slab_Å": {"Cl1–Ti(s)": [2.91], "Cl5–Ti(s)": [2.82]}, "own_bonds_Å": {"Cl1–Si2": 2.11, "Si2–Cl3": 2.06, "Si2–Cl4": 2.04, "Si2–Cl5": 2.12}, "bader_charge_e": -0.2, "bader_charges_e": {"Cl1": -0.73, "Si2": 2.7, "Cl3": -0.71, "Cl4": -0.73, "Cl5": -0.73}, "work_function_eV": {"clean": 4.59, "with_it": 4.5}, "d_band_centre_of_the_bonded_atoms_when_clean_eV": 0.99, "largest_move_of_a_slab_atom_Å": 0.14, "wavenumbers_cm-1": "90i 14 23 38 58 83 128 151 159 200 210 311 490 506 564", "structure_Å": "Cl1 0.00 0.00 2.46; Si2 1.96 0.57 3.00; Cl3 1.67 0.98 4.99; Cl4 3.25 -1.01 2.92; Cl5 2.89 2.38 2.42; Ti(s) -0.18 -0.83 -0.33; Ti(s) 3.58 2.49 -0.32"}}, "notes": ["SiCl4* is taken as it lands from the gas, with no full bond from its Si to the slab. A form with one may be much lower, and may be the one in which it lands on another face.", "In RPBE the reactant lies above the free molecule at this structure, so that method's rates here mean little."], "run_times": ["a search for a fragment's poses with the learned potential PET-MAD (69 atoms): 360 s on 16 vCPUs (Intel Xeon).", "a search for a step's saddles with the learned potential PET-MAD (69 atoms): 1,445 s on 16 vCPUs (AMD EPYC).", "rev-vdW-DF2 search for a saddle and its ends in our DFT code, with the learned potential PET-MAD choosing the steps, 2 runs (69 atoms): 301 to 942 s each on 16 vCPUs (AMD EPYC).", "rev-vdW-DF2 relaxation of a slab in our DFT code (64 atoms): 52 s on 16 vCPUs (Intel Xeon).", "rev-vdW-DF2 single point on a slab in our DFT code, with a search for lower electronic states, 3 runs (64 to 69 atoms): 33 to 312 s each on 16 vCPUs (AMD EPYC, Intel Xeon).", "r²SCAN+rVV10 single point on a slab in our DFT code, with a search for lower electronic states, 2 runs (64 to 69 atoms): 89 to 162 s each on 16 vCPUs (AMD EPYC, Intel Xeon).", "optB88-vdW single point on a slab in our DFT code, with a search for lower electronic states, 2 runs (64 to 69 atoms): 29 to 43 s each on 16 vCPUs (AMD EPYC, Intel Xeon).", "RPBE single point on a slab in our DFT code, with a search for lower electronic states, 2 runs (64 to 69 atoms): 24 to 33 s each on 16 vCPUs (AMD EPYC).", "searches for saddles and their ends with a learned potential, and not DFT (69 atoms): 15 s on one shared H100.", "rev-vdW-DF2 force constants of an adsorbate by finite differences in our DFT code (69 atoms): 641 s on 16 vCPUs (Intel Xeon)."]}